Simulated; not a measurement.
{"formula": "LaAu2ZnAl2", "space_group": "P-3m1", "property": "relaxed structure and formation energy", "method": {"name": "r²SCAN", "program": "our DFT code", "known_error": "On alloys and other crystals with few anions or none in our tests, it missed measured formation enthalpies by 0.05 eV per atom and volumes by 1.5% on average. Its competing phases and elements may have used any of our builds. Put on one zero, their energies agreed within 0.13 meV per atom in nine of ten, but about one magnetic run in fifty ended in another state."}, "notes": ["A learned potential took the relaxation's first steps, and DFT finished it. No distortion of lower symmetry was looked for, except any that an order of spins or orbitals brings, so the crystal may be unstable against one.", "The values with spin–orbit coupling rest on a further run, with no atom moved. All the others leave it out. In our tests on six compounds, our DFT code and VASP differed by 0.01 eV per atom on average in the coupling's effect on the formation energy.", "The hull is built from a list of measured and predicted phases of these elements, in the same method. Most of those were relaxed by a learned potential and then loosely by DFT, which in a few left the potential's cell as it was.", "In our tests the cohesive energies of 22 transition metals missed by 0.4 eV per atom on average, and a compound carries its elements' errors in proportion.", "The states at the Fermi level are averaged over about 0.1 eV.", "The formation energy is relative to double hcp La, fcc Au, hcp Zn and fcc Al.", "Our list of phases has no other structure of this formula, so none was compared."], "values": {"formation_energy_eV_per_atom": -0.607, "energy_above_hull_meV_per_atom": 104, "cohesive_energy_eV_per_atom": 3.85, "band_gap_eV": 0.0, "states_at_fermi_level_per_eV_per_atom": 0.51, "unenhanced_sommerfeld_coefficient_mJ_per_K2_per_mol_of_atoms": 1.19, "density_g_per_cm3": 8.97, "volume_Å3_per_atom": 20.12, "magnetic_order": "none", "formation_energy_with_spin_orbit_eV_per_atom": -0.636, "band_gap_with_spin_orbit_eV": 0.0, "states_at_fermi_level_with_spin_orbit_per_eV_per_atom": 0.48, "dimensions_of_bonding": 3, "is_polar": false, "nearest_neighbours_Å": {"Au–Al": 2.55, "Zn–Al": 2.84, "La–Au": 3.3}, "neighbours": {"La": "6 Au at 3.30 Å, 6 Al at 3.45 Å and 2 Zn at 3.60 Å", "Au": "4 Al (3 at 2.55 and 1 at 2.75 Å), 3 Zn at 2.94 Å and 3 La at 3.30 Å", "Zn": "6 Al at 2.84 Å, 6 Au at 2.94 Å and 2 La at 3.60 Å", "Al": "4 Au (3 at 2.55 and 1 at 2.75 Å), 3 Zn at 2.84 Å and 3 La at 3.45 Å"}, "shortest_distances_of_other_pairs_Å": {"Al–Al": 3.58, "Au–Au": 3.91}, "lowest_mixture_of_other_formulas": [{"formula": "LaAu2Al2", "space_group": "P4/nmm", "share_of_atoms": 0.612, "formation_energy_eV_per_atom": -0.83, "structure_is_by_analogy": true}, {"formula": "La4Au9Al13", "space_group": "P-6m2", "share_of_atoms": 0.177, "formation_energy_eV_per_atom": -0.749, "structure_is_by_analogy": true}, {"formula": "LaAu2Zn9", "space_group": "I4_1/amd", "share_of_atoms": 0.163, "formation_energy_eV_per_atom": -0.356, "structure_is_from": "Alexandria"}, {"formula": "LaZn13", "space_group": "Fm-3c", "share_of_atoms": 0.048, "formation_energy_eV_per_atom": -0.249, "structure_is_from": "the Materials Project"}], "energy_above_that_mixture_meV_per_atom": 104}, "structure": {"cell": {"a": 4.398, "c": 7.206}, "sites": [["La", "1a", 0, 0, 0], ["Au", "2d", "1/3", "2/3", 0.2935], ["Zn", "1b", 0, 0, 0.5], ["Al", "2d", "1/3", "2/3", 0.6752]], "relaxed_in": "r²SCAN", "before_relaxation": {"source": "a calculated one from the Alexandria database", "space_group": "P-3m1", "cell": {"a": 4.441, "c": 7.193}, "sites": [["La", "1a", 0, 0, 0], ["Au", "2d", "1/3", "2/3", 0.2942], ["Zn", "1b", 0, 0, 0.5], ["Al", "2d", "1/3", "2/3", 0.6857]]}}, "notes_on_the_results": {"notes": ["No lower state came from starting with parallel or opposed spins."]}, "run_times": {"relaxation_and_ground_state": ["The learned potential PET-MAD, first guess at the structure, which DFT may not use (6 atoms): 11 s on 4 vCPUs (AMD EPYC).", "Our DFT code, r²SCAN single point, 9 runs: from 6 s (6 atoms, 100 k-points, spin-polarised) to 25 s (6 atoms, 320 k-points, spin-polarised, light settings) on 4 vCPUs, summing to 1.7 min.", "Our DFT code, r²SCAN single point, 2 runs (12 atoms, spin-polarised, light settings): 20 s (160 k-points) and 23 s (256 k-points) on 16 vCPUs (Intel Xeon).", "Our DFT code, r²SCAN relaxation (6 atoms, 450 k-points, 5 steps): 12 s on 4 vCPUs (AMD EPYC).", "Our DFT code, r²SCAN single point with band energies (6 atoms, 450 k-points, bands at 237 k-points): 12 s on 4 vCPUs (AMD EPYC).", "Our DFT code, r²SCAN single point with density of states (6 atoms, 196 k-points, 1,568-point k-mesh for the density of states): 17 s on 4 vCPUs (Intel Xeon).", "Our DFT code, r²SCAN+SOC single point with density of states (6 atoms, 196 k-points, 1,568-point k-mesh for the density of states): 31 s on 16 vCPUs (Intel Xeon).", "Together these used 30 vCPU-minutes."]}}